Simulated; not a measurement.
{"material": "amorphous ZrO₂", "defect": "Cu in place of Zr", "method": "These results are calculated by density functional theory, in the hybrid HSE06 unless a key names another functional. The film is modelled by 6 periodic cells, with no surface, which were chosen from 12 for a low energy and a wide gap. First the learned potential PET-MAD-S 1.6 quenched them from the melt at about 70 K/ps, with springs to keep hot anions from pairing. r²SCAN then aged each by keeping whichever of over 100 local disturbances lowered it, and r²SCAN+rVV10 relaxed it to zero stress. Plain r²SCAN then relaxed its atoms once more. Each site is a random Zr atom of a cell. The film only relaxes about the defect, and isn't melted or annealed with it, so an impurity that was there during growth may be bonded otherwise. Our plane-wave PAW DFT code relaxed each charge at fixed volume and spin, first in r²SCAN (500 eV) from distorted starts and from the neighbouring charges' structures, and then in HSE06 (450 eV) from the best of those, at Γ. Spin–orbit coupling and zero-point motion are left out. Charged cells have Kumagai and Oba's correction, and vertical levels that of Gake et al., both in our own code, with the film's dielectric constants from perturbation theory in r²SCAN, at Γ in one to three of its cells.", "known_error": "In our tests, mostly on vacancies, H and main-group guests in oxides and nitrides, a site's thermodynamic level in HSE06 moved by 0.05 eV in VASP at the same structures (root mean square), by 0.2 in a cell four times as large, and by 0.2 with 60% more starts, which moved a mean of six sites by 0.1. Most hardly moved, and a few by 1 eV or more. Those starts moved HSE06's vertical levels by 0.4 eV, and formation energies in both HSE06 and r²SCAN by 0.2, apart from two sites in Si₃N₄. Where we compared them, HSE06's gaps of such cells lay from about 1.5 eV under measured ones (SiO₂ and AlN) to about 1 over (Nb₂O₅), so whether a level near an edge is in a real film's gap isn't settled.", "check_against_measurements": "In HSE06, eleven vertical levels in amorphous oxides were 0.9 eV from measured absorption, photoemission and detrapping energies (root mean square), which misses our bar of 0.6, though an absorption also has the attraction that these leave out. The error in a change was 1.2 eV, against 2.1 for predicting none. HSE06's thermodynamic levels in two silicate glasses failed against redox potentials in melts: under 80% of pairs were in order, and changes were worse than predicting none. A melt compensates each charge and these cells don't, and the errors follow the defect's charge, by about 1 eV for each unit.", "definitions": "A level is the Fermi level at which two relaxed charges are equal in energy, whatever barrier lies between them. A vertical level keeps the atoms of its first charge, and has no attraction between electron and hole. Each method's edges are its own highest filled and lowest empty levels of the same cell with nothing added. They can be tail states, and they and the film's own traps can lie on the miscoordinated atoms that a fast quench leaves. U is the level at which a charge gains an electron less that at which it loses one. It is given only at sites where every carrier is on or beside the defect, and the spin on the Cu changes in both steps with no bond between anions made or broken, so its mean needn't be the difference of the mean levels. A carrier counts as spread if under about half of it lies in a sphere of 15 atoms' volume. So small a cell can't hold a shallow, hydrogen-like state. A state with no unpaired electron is spin-restricted. Each method has its own state of each charge, which is the lowest that it found, except that one with a spread carrier has to be 0.7 eV lower to count, and one with a carrier trapped elsewhere 0.5 eV. Charges that weren't tried can be lower, as the film itself can trap further carriers. A bond is any contact within 0.45 Å of the covalent radii's sum that no third atom bridges at over 80°. Formation energies have the Fermi level at the method's own valence edge, and exchange atoms with fcc Cu and ω-Zr. They leave out what the glass itself gained, where undoing the defect shows a gain. If the Cu held all the change, its formal valence would be the charge plus 4. An atom's spin or share is that in its Voronoi cell.", "charges_tried": ["0", "−1", "−2", "−3"], "site": "5 of 6", "place_angstrom": [6.42, 3.89, 6.37], "bonds_of_the_Zr_that_was_there_in_r2scan": "O at 2.05, O at 2.09, O at 2.13, O at 2.15, O at 2.20, O at 2.24, O at 2.32 Å", "the_host_cells_atoms_by_number_of_bonds_in_r2scan": {"O": {"2": 2, "3": 42, "4": 27, "5": 1}, "Zr": {"5": 1, "6": 13, "7": 16, "8": 6}}, "structure_before_relaxing_made_from_the_r2scan_host": {"lattice_angstrom": [[11.204, 0.225, 0.148], [0.222, 10.818, -0.21], [0.147, -0.21, 11.094]], "positions_angstrom": {"O1": [10.89, 10.2, 6.5], "O2": [0.36, 4.47, 8.98], "O3": [2.7, 1.7, 4.26], "O4": [1.97, 10.28, 7.81], "O5": [10.08, 2.82, 10.54], "O6": [5.48, 2.83, 4.78], "O7": [5.04, 0.45, 3.21], "O8": [6.17, 8.89, 4.09], "O9": [1.92, 9.09, 10.5], "O10": [4.14, 3.15, 9.76], "O11": [0.84, 1.11, 2.37], "O12": [7.77, 1.85, 2.73], "O13": [2.63, 1.55, 0.39], "O14": [1.19, 3.8, 0.32], "O15": [4.67, 7.08, 9.78], "O16": [3.24, 2.9, 6.46], "O17": [1.28, 7.68, 4.29], "O18": [2.52, 5.21, 7.84], "O19": [7.47, 0.06, 6.06], "O20": [2.7, 5.44, 1.47], "O21": [10.28, 1.81, 4.56], "O22": [6.87, 7.38, 0.7], "O23": [0.3, 4.13, 6.04], "O24": [10.19, 2.56, 7.76], "O25": [10.8, 9.93, 1.43], "O26": [4.38, 7.54, 1.71], "O27": [7.12, 6.85, 3.22], "O28": [11.03, 7.25, 10.78], "O29": [4.79, 0.23, 5.97], "O30": [9.69, 4.94, 4.52], "O31": [9.7, 10.87, 9.05], "O32": [9.7, 5.46, 0.85], "O33": [10.07, 2.91, 2.05], "O34": [9.14, 7.84, 1.9], "O35": [2.51, 10.11, 5.38], "O36": [2.15, 5.13, 4.26], "O37": [9.0, 8.88, 10.55], "O38": [9.23, 0.97, 0.76], "O39": [6.36, 2.26, 7.9], "O40": [8.51, 8.19, 6.68], "O41": [6.8, 10.05, 9.03], "O42": [8.43, 10.26, 3.4], "O43": [9.81, 7.74, 4.38], "O44": [4.18, 0.34, 8.48], "O45": [7.2, 5.64, 5.64], "O46": [0.42, 6.78, 6.59], "O47": [3.89, 7.79, 4.62], "O48": [4.35, 9.53, 10.66], "O49": [1.83, 1.82, 8.64], "O50": [10.95, 10.18, 3.94], "O51": [1.6, 7.66, 1.62], "O52": [2.91, 10.03, 2.82], "O53": [8.48, 4.42, 7.31], "O54": [7.82, 2.66, 5.45], "O55": [4.72, 5.53, 3.45], "O56": [4.66, 5.13, 5.95], "O57": [5.74, 7.42, 6.9], "O58": [7.32, 7.23, 9.29], "O59": [0.99, 1.46, 6.32], "O60": [2.79, 7.69, 7.61], "O61": [0.53, 0.34, 10.2], "O62": [7.14, 1.96, 10.75], "O63": [0.31, 8.46, 8.47], "O64": [6.81, 9.99, 0.74], "O65": [9.6, 6.25, 8.82], "O66": [7.54, 4.67, 2.09], "O67": [2.15, 6.25, 10.26], "O68": [5.98, 4.94, 8.21], "O69": [3.77, 3.03, 2.38], "O70": [11.19, 6.23, 2.79], "O71": [7.97, 4.44, 10.28], "O72": [5.27, 4.54, 0.44], "Zr73": [3.07, 7.94, 0.08], "Zr74": [6.74, 1.24, 4.27], "Zr75": [5.82, 5.89, 1.76], "Zr76": [6.13, 8.51, 10.31], "Zr77": [9.62, 4.12, 9.04], "Zr78": [8.42, 3.24, 0.89], "Zr79": [3.2, 1.03, 2.34], "Zr80": [0.26, 2.06, 0.53], "Zr81": [7.96, 0.06, 10.62], "Zr82": [11.11, 0.8, 8.26], "Zr83": [11.08, 8.49, 2.81], "Zr84": [0.84, 6.49, 8.65], "Zr85": [8.92, 6.85, 10.73], "Zr86": [10.99, 9.47, 10.43], "Zr87": [6.07, 3.49, 9.68], "Zr88": [9.68, 0.8, 2.75], "Zr89": [4.27, 6.28, 7.85], "Zr90": [3.67, 3.69, 4.51], "Zr91": [6.09, 0.3, 7.6], "Zr92": [0.67, 5.75, 0.69], "Zr93": [7.34, 8.83, 2.36], "Zr94": [0.93, 0.61, 4.47], "Zr95": [1.55, 3.49, 7.53], "Zr96": [9.26, 9.5, 5.44], "Zr97": [7.84, 6.55, 7.5], "Zr98": [3.29, 3.73, 0.51], "Zr99": [2.96, 0.88, 6.88], "Zr100": [2.69, -0.08, 9.9], "Zr101": [9.7, 3.31, 5.79], "Zr102": [1.42, 8.63, 6.53], "Zr103": [9.01, 5.92, 2.86], "Zr104": [5.75, 6.85, 4.9], "Zr105": [2.85, 6.77, 3.14], "Zr106": [4.32, 9.78, 4.24], "Zr107": [0.25, 5.83, 4.84], "Cu108": [6.42, 3.89, 6.37]}}, "gap_in_hse06_ev": 5.26, "gap_in_r2scan_ev": 4.09, "levels": [{"charges": "0/−1", "above_valence_edge_in_hse06_ev": 0.83, "below_conduction_edge_in_hse06_ev": 4.43, "above_valence_edge_in_r2scan_ev": 0.23, "notes_on_hse06": ["Here the spin changes on the atoms beside the Cu, and hardly on the Cu itself."]}, {"charges": "−1/−2", "above_valence_edge_in_hse06_ev": 1.82, "below_conduction_edge_in_hse06_ev": 3.44, "above_valence_edge_in_r2scan_ev": 1.49}, {"charges": "−2/−3", "above_valence_edge_in_hse06_ev": 3.65, "below_conduction_edge_in_hse06_ev": 1.61, "above_valence_edge_in_r2scan_ev": 2.59}], "vertical_levels": [{"from_charge": "0", "to_charge": "−1", "above_valence_edge_in_hse06_ev": 2.36, "below_conduction_edge_in_hse06_ev": 2.9}, {"from_charge": "−1", "to_charge": "−2", "above_valence_edge_in_hse06_ev": 3.14, "below_conduction_edge_in_hse06_ev": 2.12}, {"from_charge": "−2", "to_charge": "−1", "above_valence_edge_in_hse06_ev": 0.63, "below_conduction_edge_in_hse06_ev": 4.63}, {"from_charge": "−2", "to_charge": "−3", "above_valence_edge_in_hse06_ev": 5.24, "below_conduction_edge_in_hse06_ev": 0.02}, {"from_charge": "−3", "to_charge": "−2", "above_valence_edge_in_hse06_ev": 2.11, "below_conduction_edge_in_hse06_ev": 3.15}], "u_by_charge_in_hse06_ev": {"−2": 1.83}, "states_in_hse06": [{"charge": "0", "unpaired_electrons": 1, "carriers": "on or beside the defect", "lowest_of_the_charges_tried_at_fermi_levels": "below 0.83 eV", "formation_energy_in_r2scan_ev": 11.3, "bonds_of_the_added_Cu": "O at 1.78, O at 1.80, O at 1.80, O at 1.83 Å", "atoms_with_most_spin": [{"atom": "O56", "spin": 0.71, "from_the_added_atom_angstrom": 1.8, "bonds": "Cu at 1.83, Zr at 2.24, Zr at 2.42 Å"}, {"atom": "O55", "spin": 0.26, "from_the_added_atom_angstrom": 2.9, "bonds": "Zr at 2.08, Zr at 2.27, Zr at 2.29, Zr at 2.58 Å"}], "other_minima": [{"uncorrected_energy_over_this_in_hse06_ev": -0.28, "unpaired_electrons": 1, "carriers": "some trapped elsewhere in the film"}, {"uncorrected_energy_over_this_in_hse06_ev": 0.11, "unpaired_electrons": 1, "carriers": "some trapped elsewhere in the film"}, {"uncorrected_energy_over_this_in_hse06_ev": 0.45, "unpaired_electrons": 3}, {"uncorrected_energy_over_this_in_hse06_ev": 0.57, "unpaired_electrons": 3, "carriers": "some trapped elsewhere in the film"}, {"uncorrected_energy_over_this_in_hse06_ev": 0.73, "unpaired_electrons": 1}], "unpaired_electrons_tried_in_either_method": [1, 3], "starts": {"HSE06": 7, "r²SCAN": 18}, "largest_force_ev_per_angstrom": 0.032, "relaxed_positions_of_atoms_that_moved_over_0.15_angstrom": {"O3": [2.66, 1.55, 4.21], "O6": [5.38, 2.68, 4.63], "O15": [4.65, 7.2, 9.89], "O39": [6.48, 2.04, 8.18], "O40": [8.22, 8.05, 6.51], "O52": [2.98, 9.9, 2.7], "O53": [8.64, 4.51, 7.3], "O54": [7.68, 2.86, 5.25], "O56": [4.75, 4.96, 5.55], "O57": [5.59, 7.33, 6.92], "O60": [2.68, 7.68, 7.73], "O68": [5.91, 5.06, 8.31], "Zr79": [3.13, 0.92, 2.27], "Zr89": [4.27, 6.34, 8.1], "Zr90": [3.51, 3.49, 4.4], "Zr97": [7.69, 6.37, 7.56], "Zr104": [5.84, 7.02, 4.92], "Cu108": [6.31, 4.01, 5.37]}}, {"charge": "−1", "unpaired_electrons": 0, "carriers": "on or beside the defect", "lowest_of_the_charges_tried_at_fermi_levels": "above 0.83 eV and below 1.82 eV", "formation_energy_in_r2scan_ev": 11.54, "correction_included_in_hse06_ev": 0.2, "bonds_of_the_added_Cu": "O at 1.80, O at 1.81, O at 1.82, O at 1.85 Å", "other_minima": [{"uncorrected_energy_over_this_in_hse06_ev": 0.57, "unpaired_electrons": 2}], "unpaired_electrons_tried_in_either_method": [0, 2], "starts": {"HSE06": 2, "r²SCAN": 17}, "largest_force_ev_per_angstrom": 0.037, "relaxed_positions_of_atoms_that_moved_over_0.15_angstrom": {"O6": [5.37, 2.71, 4.74], "O39": [6.49, 2.02, 8.18], "O40": [8.36, 8.09, 6.59], "O53": [8.68, 4.53, 7.31], "O54": [7.68, 2.88, 5.32], "O56": [4.74, 5.02, 5.8], "O62": [7.11, 1.93, 10.9], "O68": [5.98, 5.05, 8.34], "Zr97": [7.74, 6.41, 7.54], "Cu108": [6.29, 4.04, 5.54]}}, {"charge": "−2", "unpaired_electrons": 1, "carriers": "on or beside the defect", "lowest_of_the_charges_tried_at_fermi_levels": "above 1.82 eV and below 3.65 eV", "formation_energy_in_r2scan_ev": 13.03, "correction_included_in_hse06_ev": 0.55, "bonds_of_the_added_Cu": "O at 1.92, O at 1.93, O at 1.93, O at 2.03 Å", "atoms_with_most_spin": [{"atom": "Cu108", "spin": 0.7}], "unpaired_electrons_tried_in_either_method": [1], "starts": {"HSE06": 2, "r²SCAN": 11}, "largest_force_ev_per_angstrom": 0.016, "relaxed_positions_of_atoms_that_moved_over_0.15_angstrom": {"O6": [5.39, 2.75, 4.62], "O39": [6.5, 2.0, 8.2], "O53": [8.7, 4.55, 7.3], "O62": [7.12, 1.93, 10.9], "Cu108": [6.34, 4.05, 5.69]}}, {"charge": "−3", "unpaired_electrons": 0, "carriers": "on or beside the defect", "lowest_of_the_charges_tried_at_fermi_levels": "above 3.65 eV", "formation_energy_in_r2scan_ev": 15.62, "correction_included_in_hse06_ev": 1.02, "bonds_of_the_added_Cu": "O at 1.87, O at 1.95, O at 2.03 Å", "unpaired_electrons_tried_in_either_method": [0, 2], "starts": {"HSE06": 2, "r²SCAN": 14}, "largest_force_ev_per_angstrom": 0.029, "relaxed_positions_of_atoms_that_moved_over_0.15_angstrom": {"O6": [5.46, 2.77, 4.51], "O19": [7.45, -0.1, 6.11], "O39": [6.53, 1.97, 8.24], "O45": [7.28, 5.81, 5.59], "O53": [8.69, 4.52, 7.28], "O54": [7.91, 2.42, 5.45], "O56": [4.39, 5.38, 5.88], "O62": [7.12, 1.92, 10.93], "Zr97": [7.74, 6.41, 7.5], "Cu108": [6.75, 4.06, 5.18]}}]}